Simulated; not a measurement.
{"material": "amorphous SiO₂/largely crystalline HfO₂ with an oxide layer of 50% Ca and 50% Nb, at 3.6×10¹⁴ cations/cm²", "family": "thinner and thicker dipole layers between amorphous silica and largely crystalline hafnia", "design": {"dopant": "Ca", "codopant": "Nb", "share": 50, "cations": 4}, "added_cations_1e14_per_cm2": {"Ca": 1.81, "Nb": 1.81}, "method": "Learned potentials made this structure. NEP89 quenched the two films, and PET-MAD relaxed them, and then, with every mass set to 25 u, melted the middle of the stack at 5000 K, held it at 3200 K for 4.5 ps, cooled it to 1400 K in 9 ps and then to 100 K, and relaxed it. r²SCAN at 500 eV (PAW, Γ point, dipole correction) then relaxed it for up to 12 steps, towards 0.12 eV/Å. Atoms tagged 0 stayed where the potentials put them, and those tagged 2 moved as one body. The undoped stacks' and crystalline oxides' values were calculated beforehand in the DFT code, with the same PAW files. A threshold shift is the vacuum step of a blank, which is the same stack with a layer of HfO₂, less this stack's. The blank's layer has as many cations as this one. What HSE06 adds to the blank is taken from a blank with eight. No cell was tested for whether bonds still join the silica to the hafnia.", "check_against_measurements": "At this dose the method failed its check. With La, Al and Y, mean shifts from the blank were 0.165 V off, where predicting no shift gives 0.166, though the three came out in the measured order. From the stack with no layer, which wasn't the check's zero, they were 0.05 V off. The measured values were interpolated or scaled from other doses, and the other elements and quantities are unchecked at this one. No measured shift was compared for Ca. No measured shift was compared for Nb.", "limits": "There is no silicon channel, gate metal or fixed charge, and the layer was put at the interface by hand. The potentials have no explicit long-range electrostatics. PET-MAD's energies favour large dipoles more than r²SCAN's do, so it probably exaggerates differences between layers. The slab's free faces can set its gap. The melt's height is fixed by an assumed volume for each oxide, which the added thickness mostly repeats.", "note": "This is one small glass. Its step scatters from glass to glass by 0.6 to 1.2 V, depending on the layer, so only the mean of many is a prediction. A state's shares are as the DFT code divides it among the atoms, and another division would give other shares.", "zero_of_the_shifts": "The blank only adds HfO₂ to HfO₂, which should shift nothing, yet its vacuum step lies 0.21 ± 0.05 V from that of the stack with no layer, for an unknown cause. So the zero of these shifts is unsure by about that much, and those from the blank were mostly more negative than the measured ones.", "threshold_shift_of_all_cells_V": {"mean": -0.224, "standard_error": 0.067, "cells": 128, "mean_from_the_stack_with_no_layer": -0.011}, "r2SCAN": {"vacuum_step_hafnia_less_silica_eV": 0.006, "slab_gap_eV": 2.989, "highest_filled_state_shares": {"O": 0.95, "Si": 0.0, "Hf": 0.05, "Nb": 0.0, "Ca": 0.0}, "lowest_empty_state_shares": {"O": 0.32, "Si": 0.02, "Hf": 0.03, "Nb": 0.63, "Ca": 0.0}, "threshold_shift_V": -0.297, "largest_force_left_eV_per_angstrom": 0.227, "dopants": {"Ca": {"effective_coordination_number": 4.3, "oxygen_bond_angstrom": 2.291, "share_of_its_oxygens_on_Si": 0.56, "share_of_its_oxygens_on_Hf": 0.67}, "Nb": {"effective_coordination_number": 4.17, "oxygen_bond_angstrom": 1.89, "share_of_its_oxygens_on_Si": 0.22, "share_of_its_oxygens_on_Hf": 0.78}}, "Si_O_Si_bridges": 45, "oxygens_on_one_Si": 6, "O_O_bonds": 0}, "structure_from_the_learned_potentials": {"cell_angstrom": [10.5, 10.5, 28.0], "elements": "O O O O Si O O Si O Si O Si O O O O O Si Si O O Si Si Si O Si O O O Si O O O Si Si O O O Si O Si O O Si O Si O O Si O O O O O Si O O O O O O Si O Si Si O O O Si O O Si O O Hf O O O O O Hf O Hf Hf O O O Hf Hf O Hf Hf O O Hf Hf O O O O O O O O O Hf O O Hf Hf O O O O O O O Hf O O O Hf Hf Hf O Hf Hf O O O Hf O O O Hf O O O Hf O Hf O Hf O O O Nb O Ca O O O O Ca Nb", "tags": "11101010110011101010101001111111010100000111000000000001100111001111000111221212221211212222211111112212122121221211212111211122221221122111212211111111111", "positions_angstrom": [[2.359, 5.743, 11.82], [7.672, 8.264, 9.801], [0.576, 5.644, 17.767], [5.884, 2.443, 5.644], [0.625, 1.763, 11.707], [0.564, 1.267, 5.559], [7.052, 1.948, 12.414], [8.22, 1.629, 8.444], [8.886, 6.031, 9.491], [2.799, 6.001, 10.274], [4.979, 0.571, 7.41], [3.121, 4.092, 7.827], [6.38, 8.682, 12.177], [0.3, 9.173, 9.829], [0.991, 8.038, 12.008], [8.508, 2.124, 5.404], [2.438, 2.107, 16.651], [9.2, 8.319, 6.021], [1.497, 8.361, 9.117], [8.0, 7.351, 5.415], [5.617, 1.001, 9.909], [5.835, 0.018, 8.662], [7.706, 8.192, 11.412], [1.862, 1.843, 8.921], [3.276, 1.653, 5.775], [4.244, 8.025, 9.116], [8.389, 1.89, 10.023], [3.173, 4.816, 9.278], [10.236, 5.642, 11.764], [0.983, 6.473, 12.437], [8.009, 4.161, 11.197], [1.564, 6.814, 9.627], [7.012, 6.582, 7.692], [8.808, 5.56, 11.046], [3.934, 6.487, 6.314], [2.97, 8.97, 9.449], [9.583, 1.3, 7.641], [5.411, 6.386, 5.62], [4.66, 1.943, 6.594], [0.157, 7.94, 5.372], [6.974, 6.236, 6.091], [0.511, 0.161, 12.022], [3.177, 1.781, 9.85], [8.198, 2.56, 11.468], [1.915, 0.639, 7.83], [9.534, 1.0, 6.037], [1.792, 3.168, 7.959], [2.84, 7.321, 5.455], [8.152, 7.243, 8.652], [7.395, 0.229, 8.256], [2.162, 9.77, 5.569], [4.149, 7.168, 7.756], [7.429, 4.682, 5.773], [3.195, 5.057, 6.539], [1.643, 8.293, 5.952], [4.497, 1.198, 12.169], [4.226, 6.892, 10.338], [9.048, 9.944, 5.77], [7.467, 2.858, 7.686], [7.731, 6.584, 11.76], [5.022, 3.457, 10.959], [5.665, 1.579, 13.228], [4.41, 3.12, 7.683], [1.981, 0.748, 6.184], [4.546, 1.968, 10.697], [0.673, 1.893, 10.058], [5.494, 8.988, 8.98], [1.703, 2.493, 12.56], [7.337, 3.072, 6.078], [9.196, 7.953, 7.624], [1.437, 8.235, 7.549], [0.081, 9.241, 11.453], [5.742, 3.313, 16.905], [8.931, 3.746, 16.731], [2.255, 0.454, 22.2], [0.503, 6.852, 22.624], [3.052, 5.044, 15.525], [2.259, 9.701, 20.616], [4.369, 8.11, 14.471], [5.756, 9.708, 20.612], [9.254, 0.455, 22.198], [5.756, 7.181, 20.813], [9.615, 9.433, 18.411], [5.755, 0.458, 22.197], [7.743, 5.888, 18.448], [6.027, 0.736, 17.418], [5.755, 1.931, 20.807], [7.579, 2.03, 17.257], [7.506, 8.295, 21.096], [7.506, 4.412, 22.569], [5.755, 5.707, 22.201], [0.507, 3.04, 21.098], [4.007, 4.412, 22.573], [0.221, 2.959, 18.747], [1.243, 5.748, 15.781], [4.216, 1.917, 17.599], [5.507, 8.258, 16.969], [4.119, 5.842, 18.037], [2.457, 7.326, 16.586], [8.087, 4.506, 14.077], [0.505, 4.41, 22.569], [9.256, 7.176, 20.803], [0.586, 4.026, 15.046], [7.508, 6.855, 22.623], [7.431, 8.735, 18.813], [7.506, 3.044, 21.095], [2.255, 7.173, 20.81], [3.863, 0.376, 18.642], [4.004, 8.293, 21.1], [9.401, 4.63, 18.453], [7.506, 9.662, 22.571], [0.504, 9.66, 22.567], [7.504, 3.277, 18.927], [2.256, 1.923, 20.808], [7.252, 8.071, 15.015], [3.841, 8.265, 19.04], [4.003, 6.853, 22.628], [5.748, 4.715, 18.452], [9.257, 1.926, 20.808], [0.897, 6.527, 14.011], [10.359, 1.529, 15.645], [2.326, 7.029, 18.533], [4.005, 3.044, 21.098], [5.359, 9.579, 18.509], [9.03, 8.972, 11.878], [7.407, 7.453, 17.13], [2.255, 5.704, 22.202], [5.755, 4.459, 20.614], [4.005, 1.603, 22.624], [4.007, 9.662, 22.573], [4.371, 6.558, 15.906], [7.504, 1.605, 22.622], [9.253, 9.704, 20.613], [7.584, 2.227, 15.261], [6.41, 4.186, 15.049], [9.256, 4.453, 20.612], [0.505, 1.602, 22.627], [8.976, 0.79, 17.859], [9.371, 3.1, 14.682], [4.269, 3.264, 18.986], [9.255, 5.706, 22.195], [6.228, 5.737, 16.499], [0.506, 8.29, 21.095], [2.258, 4.452, 20.617], [9.216, 8.204, 16.954], [9.612, 2.372, 12.311], [5.96, 8.872, 14.061], [5.278, 5.581, 14.159], [2.663, 3.06, 14.393], [0.864, 10.498, 17.94], [5.126, 2.818, 14.127], [0.632, 8.132, 19.018], [5.905, 0.257, 14.168], [5.572, 5.286, 11.935], [0.63, 1.664, 17.316]]}, "structure_after_r2SCAN": {"cell_angstrom": [10.5, 10.5, 28.0], "elements": "O O O O Si O O Si O Si O Si O O O O O Si Si O O Si Si Si O Si O O O Si O O O Si Si O O O Si O Si O O Si O Si O O Si O O O O O Si O O O O O O Si O Si Si O O O Si O O Si O O Hf O O O O O Hf O Hf Hf O O O Hf Hf O Hf Hf O O Hf Hf O O O O O O O O O Hf O O Hf Hf O O O O O O O Hf O O O Hf Hf Hf O Hf Hf O O O Hf O O O Hf O O O Hf O Hf O Hf O O O Nb O Ca O O O O Ca Nb", "tags": "11101010110011101010101001111111010100000111000000000001100111001111000111221212221211212222211111112212122121221211212111211122221221122111212211111111111", "positions_angstrom": [[2.496, 5.69, 11.791], [7.724, 8.243, 9.832], [1.418, 5.326, 17.56], [5.884, 2.443, 5.644], [0.622, 1.668, 11.65], [0.564, 1.267, 5.559], [7.03, 2.011, 12.402], [8.22, 1.629, 8.444], [8.898, 5.992, 9.431], [2.903, 5.986, 10.257], [4.979, 0.571, 7.41], [3.121, 4.092, 7.827], [6.627, 8.697, 12.274], [0.391, 9.14, 9.821], [1.171, 7.979, 11.987], [8.508, 2.124, 5.404], [3.227, 1.809, 16.348], [9.2, 8.319, 6.021], [1.582, 8.346, 9.107], [8.0, 7.351, 5.415], [5.553, 0.92, 9.962], [5.835, 0.018, 8.662], [7.869, 8.18, 11.45], [1.862, 1.843, 8.921], [3.276, 1.653, 5.775], [4.31, 8.024, 9.102], [8.329, 1.868, 10.004], [3.237, 4.793, 9.266], [10.417, 5.603, 11.585], [1.106, 6.402, 12.383], [8.132, 4.128, 11.179], [1.682, 6.799, 9.595], [7.012, 6.582, 7.692], [8.935, 5.528, 10.995], [3.934, 6.487, 6.314], [3.045, 8.98, 9.432], [9.583, 1.3, 7.641], [5.411, 6.386, 5.62], [4.66, 1.943, 6.594], [0.157, 7.94, 5.372], [6.974, 6.236, 6.091], [0.79, 0.092, 11.969], [3.143, 1.792, 9.923], [8.211, 2.523, 11.453], [1.915, 0.639, 7.83], [9.534, 1.0, 6.037], [1.792, 3.168, 7.959], [2.84, 7.321, 5.455], [8.152, 7.243, 8.652], [7.395, 0.229, 8.256], [2.162, 9.77, 5.569], [4.149, 7.168, 7.756], [7.429, 4.682, 5.773], [3.195, 5.057, 6.539], [1.643, 8.293, 5.952], [4.498, 1.3, 12.292], [4.321, 6.884, 10.303], [9.048, 9.944, 5.77], [7.467, 2.858, 7.686], [7.927, 6.562, 11.759], [5.037, 3.456, 10.922], [5.795, 1.395, 13.306], [4.41, 3.12, 7.683], [1.981, 0.748, 6.184], [4.553, 1.962, 10.744], [0.659, 1.882, 10.026], [5.564, 8.965, 8.915], [1.417, 2.549, 12.691], [7.337, 3.072, 6.078], [9.196, 7.953, 7.624], [1.437, 8.235, 7.549], [0.257, 9.18, 11.45], [6.737, 3.018, 16.647], [9.731, 3.362, 16.443], [3.164, 0.07, 21.825], [1.412, 6.469, 22.249], [3.579, 4.885, 15.009], [3.168, 9.317, 20.24], [5.015, 7.587, 14.168], [6.665, 9.324, 20.237], [10.163, 0.071, 21.823], [6.665, 6.797, 20.438], [10.519, 9.027, 18.018], [6.664, 0.074, 21.821], [8.58, 5.543, 18.05], [6.923, 0.406, 17.025], [6.664, 1.547, 20.431], [8.489, 1.677, 16.897], [8.416, 7.911, 20.721], [8.415, 4.029, 22.194], [6.664, 5.324, 21.826], [1.416, 2.656, 20.723], [4.916, 4.028, 22.197], [1.089, 2.593, 18.408], [1.828, 5.653, 15.563], [5.115, 1.619, 17.089], [6.336, 8.142, 16.379], [4.931, 5.424, 17.646], [3.25, 7.031, 16.321], [8.894, 4.309, 13.891], [1.415, 4.027, 22.194], [10.165, 6.792, 20.428], [1.269, 3.869, 15.022], [8.418, 6.471, 22.248], [8.283, 8.369, 18.348], [8.415, 2.661, 20.72], [3.165, 6.79, 20.434], [4.716, 0.063, 18.137], [4.913, 7.909, 20.724], [10.232, 4.264, 18.132], [8.415, 9.279, 22.196], [1.413, 9.276, 22.191], [8.416, 2.911, 18.606], [3.165, 1.54, 20.433], [8.086, 7.84, 14.62], [4.804, 7.861, 18.648], [4.912, 6.469, 22.253], [6.652, 4.378, 18.133], [10.166, 1.543, 20.433], [0.972, 6.39, 13.945], [11.195, 1.267, 15.293], [3.211, 6.617, 18.243], [4.914, 2.66, 20.722], [6.198, 9.29, 18.12], [9.218, 8.957, 11.856], [8.267, 7.135, 16.681], [3.164, 5.32, 21.826], [6.664, 4.075, 20.239], [4.914, 1.22, 22.249], [4.916, 9.278, 22.198], [5.044, 6.085, 15.567], [8.414, 1.221, 22.246], [10.162, 9.32, 20.238], [8.393, 1.932, 14.889], [7.209, 3.829, 14.773], [10.166, 4.069, 20.236], [1.414, 1.218, 22.252], [9.858, 0.391, 17.497], [10.21, 2.867, 14.339], [5.184, 2.858, 18.589], [10.164, 5.322, 21.82], [7.022, 5.455, 16.123], [1.416, 7.906, 20.72], [3.167, 4.068, 20.241], [10.143, 7.712, 16.575], [9.596, 2.087, 12.178], [6.486, 8.654, 14.265], [5.926, 5.052, 13.883], [3.107, 2.81, 14.207], [1.725, 10.092, 17.5], [5.46, 2.441, 14.483], [1.529, 7.779, 18.661], [6.106, 0.024, 14.1], [5.74, 5.329, 11.77], [1.451, 1.302, 16.978]]}, "run_times": ["melt and quench of 2 cells with the learned potential PET-MAD, 64 runs (155 atoms): 2,238 to 5,243 s each on 4 vCPUs (AMD EPYC, Intel Xeon).", "r²SCAN relaxation, 128 runs (155 atoms): 98 to 640 s each on 16 vCPUs (AMD EPYC, Intel Xeon).", "HSE06 single point, 4 runs (155 atoms): 400 to 647 s each on 16 vCPUs (AMD EPYC)."]}